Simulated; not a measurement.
{"formula": "C15H15N5O2", "space_group": "P-1", "property": "band gap", "method": {"name": "HSE06, without phonons or spin–orbit coupling, but for the values that name the coupling", "program": "dft", "known_error": ""}, "notes": ["HSE06's band edges were sought on its k-mesh, at points where the ground state's bands lie at or near their edges, and where its own levels pointed to a narrower gap. So a place that symmetry doesn't fix is usually taken from those bands, and is only rough.", "Coordinates of k are in the reciprocal axes of the conventional cell."], "structure": {"cell": {"a": 6.945, "b": 9.618, "c": 11.558, "alpha": 111.57, "beta": 95.46, "gamma": 104.32}, "sites": [["C", "2i", 0.0411, 0.2462, 0.0526], ["C", "2i", 0.0584, 0.6938, 0.7445], ["C", "2i", 0.0584, 0.8025, 0.8645], ["C", "2i", 0.0469, 0.465, 0.2904], ["C", "2i", 0.1425, 0.4052, 0.0873], ["C", "2i", 0.169, 0.7467, 0.656], ["C", "2i", 0.1461, 0.5154, 0.2082], ["C", "2i", 0.2528, 0.0237, 0.4974], ["C", "2i", 0.2687, 0.1278, 0.6206], ["C", "2i", 0.2565, 0.9596, 0.267], ["C", "2i", 0.2839, 0.0755, 0.4005], ["C", "2i", 0.32, 0.2886, 0.6494], ["C", "2i", 0.3381, 0.2371, 0.4318], ["C", "2i", 0.3572, 0.344, 0.5551], ["C", "2i", 0.4006, 0.6232, 0.9342], ["H", "2i", 0.0404, 0.1627, 0.959], ["H", "2i", 0.0685, 0.7779, 0.5974], ["H", "2i", 0.0463, 0.5503, 0.3832], ["H", "2i", 0.1438, 0.9249, 0.8939], ["H", "2i", 0.1149, 0.8636, 0.2404], ["H", "2i", 0.2206, 0.6542, 0.5921], ["H", "2i", 0.2124, 0.8989, 0.4749], ["H", "2i", 0.2257, 0.6382, 0.235], ["H", "2i", 0.2426, 0.0869, 0.6952], ["H", "2i", 0.2553, 0.0141, 0.1996], ["H", "2i", 0.3008, 0.8494, 0.709], ["H", "2i", 0.2787, 0.3427, 0.8383], ["H", "2i", 0.3617, 0.2783, 0.3569], ["H", "2i", 0.3787, 0.9055, 0.2556], ["H", "2i", 0.3972, 0.4689, 0.5793], ["O", "2i", 0.4137, 0.1396, 0.9072], ["O", "2i", 0.4544, 0.1555, 0.1007], ["N", "2i", 0.2339, 0.4415, 0.9955], ["N", "2i", 0.3294, 0.3876, 0.7743], ["N", "2i", 0.3222, 0.588, 0.0267], ["N", "2i", 0.3983, 0.5393, 0.8147], ["N", "2i", 0.4837, 0.212, 0.0224]], "relaxed_in": "r²SCAN+rVV10", "starting_structure": "a measured one from the Crystallography Open Database"}, "values": {"band_gap_eV": 2.07, "gap_type": "direct", "valence_top_at": "near k = (−0.23, 0.1, 0.3)", "conduction_bottom_at": "near k = (−0.23, 0.1, 0.3)", "least_direct_gap_eV": 2.07, "band_gap_with_spin_orbit_eV": 2.07}, "ground_state": {"method": "r²SCAN+rVV10", "program": "dft", "energy_above_hull_meV_per_atom": 344, "band_gap_eV": 1.51, "magnetic_order": "none"}, "notes_on_the_results": {"notes": ["The conduction bands are as low at the zone-boundary point k = (0, 0, 0.5), to within 0.01 eV.", "Spin–orbit coupling doesn't change the gap in r²SCAN on this structure, and so is taken not to change HSE06's.", "The remaining notes are on the crystal's structure and ground state.", "Its volume ends 7% smaller than in the measured structure from which it began. The calculation leaves out thermal and zero-point expansion."]}, "run_times": {"this_property": ["HSE06 single point with band energies (74 atoms, 18 k-points, bands at 10 k-points): 76 s on 32 vCPUs (Intel Xeon).", "r²SCAN single point, 2 runs (74 atoms): 9 s (18 k-points) and 25 s (72 k-points) on 16 vCPUs (AMD EPYC).", "r²SCAN single point with band energies, 4 runs (74 atoms, 18 k-points): from 15 s (bands at 30 k-points) to 27 s (bands at 82 k-points) on 16 vCPUs (AMD EPYC), summing to 80 s.", "r²SCAN+SOC single point with band energies (74 atoms, 18 k-points, with a search for the band edges over many further k-points): 51 s on 16 vCPUs (AMD EPYC).", "Together these used 85 vCPU-minutes.", "Of these, the runs added for a study of the band edges with spin–orbit coupling (methods run: r²SCAN, r²SCAN+SOC) used 44 vCPU-minutes.", "A calculation may also rest on runs that weren't added for it."]}}